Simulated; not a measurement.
{"formula": "Co2FeS4", "space_group": "Fd-3m", "property": "altermagnetism and spin splitting", "method": {"name": "r²SCAN", "program": "dft", "known_error": "Its classing of a given order agreed with a second analysis for all 137 antiferromagnets in our tests, so it is as sure as the calculated order and structure."}, "notes": ["These values belong to the calculated collinear order, which may well not be the real one, and another order would have others.", "The remaining notes are on the crystal's structure and ground state.", "r²SCAN's large moments can open a gap in a chalcogenide or pnictide of Fe, Co or Ni that is really a metal, as FeSe is, though a real gap may also be over twice as wide.", "r²SCAN can choose the wrong magnetic order, or give one to a crystal that really has none."], "caution": "The crystal's structure or ground state is in some doubt; see the notes after the results.", "values": {"is_altermagnet": false, "largest_spin_moment_within_a_sphere_μB": 3.01}, "structure": {"origin_choice": 2, "cell": {"a": 9.522}, "sites": [["Co", "16c", 0, 0, 0], ["Fe", "8b", 0.375, 0.375, 0.375], ["S", "32e", 0.2371, 0.2371, 0.2371]], "relaxed_in": "r²SCAN", "starting_structure": "a calculated one from the Open Quantum Materials Database"}, "ground_state": {"method": "r²SCAN", "program": "dft", "energy_above_hull_meV_per_atom": 21, "magnetic_order": "antiferromagnetic", "kind_of_order_is_decided_in_this_method": false}, "notes_on_the_results": {"notes": ["In the calculated order, spins are opposed in all of the Fe–Fe pairs at 4.12 Å. The real crystal's pattern can be another.", "It isn't an altermagnet, since an inversion takes one spin's atoms to the other's, which makes the two spins' bands the same at every k-point. None of the orders that were searched is one.", "The remaining notes are on the crystal's structure and ground state.", "The magnetic order is undecided, since the states that were compared may fill their orbitals differently.", "A distortion to a lower symmetry strains the crystal by up to 0.5% and shifts atoms by up to 0.01 Å, which is averaged out in the structure that is given."]}}